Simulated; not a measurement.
{"material": "amorphous SiO₂/largely crystalline HfO₂ with an oxide layer of 75% B and 25% Ba", "family": "dipole layers between amorphous silica and largely crystalline hafnia", "design": {"dopant": "B", "codopant": "Ba", "share": 25}, "added_cations_1e14_per_cm2": {"B": 5.44, "Ba": 1.81}, "method": "Learned potentials made this structure. NEP89 quenched the two films, and PET-MAD relaxed them, and then, with every mass set to 25 u, melted the middle of the stack at 5000 K, held it at 3200 K for 4.5 ps, cooled it to 1400 K in 9 ps and then to 100 K, and relaxed it. r²SCAN at 500 eV (PAW, Γ point, dipole correction) then relaxed it for up to 12 steps, towards 0.12 eV/Å. Atoms tagged 0 stayed where the potentials put them, and those tagged 2 moved as one body. The undoped stacks' and crystalline oxides' values were calculated beforehand in the DFT code, with the same PAW files. A threshold shift is the vacuum step of a blank, which is the same stack with a layer of HfO₂, less this stack's.", "check_against_measurements": "This method missed its check: for six elements, differences between mean shifts were 0.32 V off, where 0.25 was allowed and predicting no change gives 0.44. That supports a large change's direction, and not its size. The other quantities are unchecked. No measured shift was compared for B. No measured shift was compared for Ba.", "limits": "There is no silicon channel, gate metal or fixed charge, and the layer was put at the interface by hand. The potentials have no explicit long-range electrostatics. PET-MAD's energies favour large dipoles more than r²SCAN's do, so it probably exaggerates differences between layers. The slab's free faces can set its gap. The melt's height is fixed by an assumed volume for each oxide, which the added thickness mostly repeats.", "note": "This is one small glass. Its step scatters from glass to glass by 0.6 to 1.2 V, depending on the layer, so only the mean of many is a prediction. A state's shares are as the DFT code divides it among the atoms, and another division would give other shares.", "zero_of_the_shifts": "The blank only adds HfO₂ to HfO₂, which should shift nothing, yet its vacuum step lies 0.26 ± 0.05 V from that of the stack with no layer, for an unknown cause. So the zero of these shifts is unsure by about that much, and those from the blank were mostly more negative than the measured ones.", "threshold_shift_of_all_cells_V": {"mean": -0.662, "standard_error": 0.083, "cells": 128, "mean_from_the_stack_with_no_layer": -0.397}, "r2SCAN": {"vacuum_step_hafnia_less_silica_eV": -0.966, "slab_gap_eV": 3.326, "highest_filled_state_shares": {"O": 0.94, "Si": 0.01, "Hf": 0.01, "B": 0.03, "Ba": 0.02}, "lowest_empty_state_shares": {"O": 0.4, "Si": 0.0, "Hf": 0.6, "B": 0.0, "Ba": 0.0}, "threshold_shift_V": -0.041, "largest_force_left_eV_per_angstrom": 1.132, "dopants": {"B": {"effective_coordination_number": 3.08, "oxygen_bond_angstrom": 1.384, "share_of_its_oxygens_on_Si": 0.32, "share_of_its_oxygens_on_Hf": 0.63}, "Ba": {"effective_coordination_number": 4.71, "oxygen_bond_angstrom": 2.66, "share_of_its_oxygens_on_Si": 0.33, "share_of_its_oxygens_on_Hf": 0.58}}, "Si_O_Si_bridges": 44, "oxygens_on_one_Si": 8, "O_O_bonds": 0}, "structure_from_the_learned_potentials": {"cell_angstrom": [10.5, 10.5, 29.0], "elements": "O Si O Si O O O O O O Si O Si O O O O Si O Si O O O Si O O Si O O O O Si Si Si O O Si O Si O O O O O O O Si Si Si O Si O Si Si O Si O O O O Si O Si Si O O O O O O Si O O Hf O O Hf Hf Hf Hf O Hf O O Hf O Hf Hf Hf Hf O Hf O O O Hf O O Hf Hf O O O O O O O O O O O Hf Hf O O O O O Hf O Hf Hf O Hf Hf O O O Hf O O O O O O O Hf O O O O O O O O O O B O O B B B Ba O O O O O Ba B B O", "tags": "0111001110100100101001000110011000001110001100011101000001111011111110112112122221121222211112211221122221221212112122212112111222211211111212111111111111111111111", "positions_angstrom": [[3.092, 1.121, 7.655], [0.973, 9.266, 10.464], [5.345, 5.892, 9.854], [6.979, 8.931, 11.231], [2.183, 6.984, 5.864], [3.866, 6.94, 7.904], [1.908, 10.079, 9.431], [10.248, 8.48, 9.693], [1.73, 2.364, 11.959], [9.058, 6.115, 8.573], [5.43, 0.486, 12.892], [5.565, 9.463, 7.496], [1.804, 0.98, 8.62], [10.388, 6.174, 10.706], [3.583, 2.873, 5.841], [0.832, 9.074, 6.502], [0.247, 10.381, 11.386], [8.568, 6.41, 7.062], [3.861, 0.782, 12.647], [7.041, 9.083, 8.058], [3.903, 4.361, 8.138], [10.228, 7.18, 13.88], [1.005, 6.893, 8.175], [4.42, 4.039, 6.624], [9.868, 6.897, 6.173], [6.732, 7.365, 11.688], [5.729, 3.192, 11.577], [9.535, 0.22, 5.494], [8.294, 2.97, 8.123], [0.577, 3.778, 10.506], [5.806, 9.92, 11.734], [8.001, 0.454, 6.027], [0.483, 0.132, 6.229], [3.167, 1.306, 6.05], [6.786, 10.088, 5.289], [8.024, 4.979, 6.44], [2.643, 6.753, 11.519], [6.079, 4.752, 12.087], [10.013, 4.703, 11.251], [7.524, 7.674, 7.304], [7.779, 2.079, 5.848], [0.487, 0.898, 7.676], [7.002, 8.886, 9.625], [10.068, 4.794, 12.874], [7.997, 10.326, 7.556], [5.934, 3.531, 6.83], [3.774, 6.914, 6.26], [8.09, 2.821, 9.781], [3.186, 2.26, 12.626], [1.955, 8.195, 11.214], [7.532, 3.424, 6.772], [4.215, 6.814, 12.067], [3.947, 5.738, 9.011], [5.308, 9.598, 5.899], [4.627, 8.132, 5.548], [0.841, 7.464, 6.651], [4.285, 0.281, 5.482], [6.484, 2.854, 10.178], [6.173, 2.003, 12.67], [9.227, 1.262, 13.049], [9.244, 0.467, 11.655], [4.343, 5.45, 5.796], [10.3, 6.906, 9.281], [5.606, 6.216, 11.428], [8.611, 4.094, 10.693], [1.885, 5.99, 12.707], [4.119, 3.154, 11.588], [2.774, 5.891, 10.129], [8.77, 1.461, 10.398], [1.712, 0.873, 5.417], [0.609, 5.811, 13.779], [6.224, 0.958, 16.255], [3.725, 3.162, 21.704], [10.222, 0.807, 14.789], [2.441, 2.082, 16.305], [8.925, 8.409, 23.659], [3.7, 10.161, 19.551], [10.222, 3.157, 23.287], [2.311, 8.41, 22.186], [4.974, 3.158, 23.289], [6.446, 10.158, 21.897], [9.317, 3.088, 19.571], [10.327, 1.04, 16.966], [8.974, 6.657, 21.701], [9.128, 10.302, 19.632], [8.925, 1.411, 23.659], [10.222, 6.657, 23.287], [10.223, 10.157, 23.288], [7.559, 1.408, 22.183], [6.619, 8.34, 18.167], [2.821, 6.232, 17.828], [1.432, 4.937, 18.414], [2.344, 8.254, 19.91], [8.974, 10.157, 21.702], [3.676, 8.411, 23.662], [4.202, 3.058, 19.617], [0.213, 9.179, 19.34], [3.676, 4.914, 23.663], [2.31, 4.911, 22.187], [6.53, 5.078, 18.045], [10.344, 4.823, 19.752], [0.866, 4.908, 23.709], [3.676, 1.411, 23.662], [8.926, 4.91, 23.66], [1.197, 6.66, 21.898], [5.926, 9.092, 16.398], [8.976, 3.158, 21.701], [6.119, 8.407, 23.707], [7.831, 1.491, 20.056], [6.447, 3.157, 21.898], [10.428, 1.415, 19.593], [4.973, 10.157, 23.288], [1.585, 1.522, 18.035], [0.137, 3.312, 17.715], [6.118, 1.408, 23.71], [5.731, 3.184, 18.219], [1.197, 3.158, 21.9], [1.197, 10.16, 21.899], [7.56, 4.908, 22.184], [5.11, 1.073, 19.329], [2.309, 1.409, 22.188], [3.938, 6.603, 19.443], [9.456, 2.612, 15.548], [7.559, 8.408, 22.184], [6.731, 1.457, 18.088], [5.023, 8.575, 19.453], [7.994, 8.358, 20.043], [3.725, 10.159, 21.704], [4.973, 6.657, 23.287], [6.446, 6.658, 21.897], [3.726, 6.661, 21.703], [6.694, 4.847, 16.194], [1.588, 8.294, 14.893], [0.868, 8.408, 23.711], [1.178, 5.263, 15.137], [2.624, 10.331, 17.967], [9.114, 6.523, 19.62], [7.845, 4.849, 19.87], [2.682, 3.304, 18.406], [0.868, 1.407, 23.711], [5.023, 4.953, 19.747], [6.118, 4.907, 23.709], [7.744, 10.113, 18.175], [2.476, 5.128, 20.124], [8.435, 2.583, 17.759], [7.957, 6.752, 18.009], [9.951, 9.38, 14.733], [2.398, 2.045, 14.989], [5.372, 6.7, 17.888], [2.645, 1.409, 20.082], [0.308, 8.303, 14.534], [1.424, 2.77, 10.706], [5.965, 10.258, 15.672], [7.804, 3.957, 14.296], [0.528, 6.965, 18.835], [3.216, 2.824, 14.148], [5.735, 10.26, 14.294], [8.335, 9.613, 11.741], [1.935, 2.216, 9.594], [3.398, 6.771, 15.355], [1.066, 8.144, 19.3], [9.713, 2.418, 16.906], [1.552, 1.178, 14.328]]}, "structure_after_r2SCAN": {"cell_angstrom": [10.5, 10.5, 29.0], "elements": "O Si O Si O O O O O O Si O Si O O O O Si O Si O O O Si O O Si O O O O Si Si Si O O Si O Si O O O O O O O Si Si Si O Si O Si Si O Si O O O O Si O Si Si O O O O O O Si O O Hf O O Hf Hf Hf Hf O Hf O O Hf O Hf Hf Hf Hf O Hf O O O Hf O O Hf Hf O O O O O O O O O O O Hf Hf O O O O O Hf O Hf Hf O Hf Hf O O O Hf O O O O O O O Hf O O O O O O O O O O B O O B B B Ba O O O O O Ba B B O", "tags": "0111001110100100101001000110011000001110001100011101000001111011111110112112122221121222211112211221122221221212112122212112111222211211111212111111111111111111111", "positions_angstrom": [[3.092, 1.121, 7.655], [0.987, 9.265, 10.459], [5.35, 5.946, 9.826], [6.978, 8.922, 11.194], [2.183, 6.984, 5.864], [3.866, 6.94, 7.904], [1.943, 10.114, 9.471], [10.273, 8.516, 9.641], [1.623, 2.662, 11.772], [9.058, 6.115, 8.573], [5.233, 0.583, 12.502], [5.565, 9.463, 7.496], [1.804, 0.98, 8.62], [10.296, 6.274, 10.749], [3.583, 2.873, 5.841], [0.832, 9.074, 6.502], [0.229, 10.386, 11.349], [8.568, 6.41, 7.062], [3.729, 0.872, 11.991], [7.041, 9.083, 8.058], [3.903, 4.361, 8.138], [10.331, 7.305, 13.811], [1.005, 6.893, 8.175], [4.42, 4.039, 6.624], [9.868, 6.897, 6.173], [6.722, 7.384, 11.713], [5.661, 3.282, 11.352], [9.535, 0.22, 5.494], [8.294, 2.97, 8.123], [0.439, 3.951, 10.26], [5.744, 9.901, 11.546], [8.001, 0.454, 6.027], [0.483, 0.132, 6.229], [3.167, 1.306, 6.05], [6.786, 10.088, 5.289], [8.024, 4.979, 6.44], [2.636, 6.729, 11.552], [6.044, 4.768, 12.0], [9.967, 4.777, 11.262], [7.524, 7.674, 7.304], [7.779, 2.079, 5.848], [0.487, 0.898, 7.676], [7.06, 8.823, 9.604], [10.147, 4.833, 12.885], [7.997, 10.326, 7.556], [5.934, 3.531, 6.83], [3.774, 6.914, 6.26], [8.086, 2.852, 9.768], [3.122, 2.361, 12.23], [1.939, 8.164, 11.21], [7.532, 3.424, 6.772], [4.222, 6.84, 12.072], [3.947, 5.738, 9.011], [5.308, 9.598, 5.899], [4.627, 8.132, 5.548], [0.841, 7.464, 6.651], [4.285, 0.281, 5.482], [6.46, 2.949, 9.993], [6.047, 2.045, 12.388], [9.202, 1.217, 13.015], [9.227, 0.457, 11.609], [4.343, 5.45, 5.796], [10.288, 6.93, 9.278], [5.602, 6.25, 11.401], [8.557, 4.079, 10.796], [1.937, 5.956, 12.781], [4.058, 3.312, 11.253], [2.787, 5.875, 10.156], [8.721, 1.47, 10.385], [1.712, 0.873, 5.417], [0.629, 5.89, 13.822], [6.326, 1.534, 15.592], [3.792, 3.741, 21.047], [10.404, 0.892, 14.642], [2.09, 2.191, 15.77], [8.993, 8.987, 23.002], [3.783, 10.698, 18.961], [10.289, 3.736, 22.63], [2.378, 8.989, 21.529], [5.041, 3.737, 22.631], [6.513, 10.737, 21.239], [9.371, 3.732, 18.952], [10.113, 1.269, 16.844], [9.042, 7.236, 21.044], [9.236, 10.908, 18.927], [8.992, 1.989, 23.001], [10.289, 7.236, 22.629], [10.291, 10.736, 22.63], [7.626, 1.986, 21.526], [6.719, 8.9, 17.766], [3.066, 6.686, 17.088], [1.49, 5.494, 17.313], [2.392, 8.763, 19.277], [9.041, 10.735, 21.044], [3.744, 8.989, 23.005], [4.144, 3.781, 18.942], [0.059, 9.38, 18.984], [3.743, 5.493, 23.006], [2.377, 5.49, 21.53], [6.667, 5.64, 17.449], [10.466, 5.431, 18.846], [0.934, 5.487, 23.052], [3.743, 1.99, 23.004], [8.993, 5.488, 23.002], [1.264, 7.238, 21.241], [5.736, 9.748, 16.151], [9.043, 3.737, 21.043], [6.186, 8.986, 23.05], [7.869, 2.059, 19.388], [6.515, 3.736, 21.241], [10.491, 2.001, 19.236], [5.041, 10.736, 22.631], [1.556, 2.026, 17.685], [0.164, 3.617, 17.195], [6.185, 1.986, 23.052], [5.748, 3.778, 17.586], [1.264, 3.737, 21.242], [1.264, 10.739, 21.242], [7.628, 5.486, 21.526], [5.09, 1.665, 18.684], [2.376, 1.988, 21.53], [3.989, 7.104, 18.821], [9.729, 2.807, 15.091], [7.626, 8.987, 21.527], [6.712, 2.02, 17.55], [5.053, 9.109, 18.944], [7.972, 8.948, 19.43], [3.792, 10.738, 21.046], [5.04, 7.236, 22.63], [6.513, 7.236, 21.239], [3.793, 7.24, 21.046], [6.722, 5.465, 15.579], [1.831, 8.335, 14.592], [0.935, 8.987, 23.054], [1.0, 5.452, 15.339], [2.491, 10.761, 17.542], [9.343, 7.179, 18.946], [8.008, 5.44, 19.261], [2.717, 3.828, 17.577], [0.935, 1.986, 23.054], [5.19, 5.543, 19.145], [6.185, 5.486, 23.052], [7.737, 10.696, 17.575], [2.642, 5.544, 19.401], [8.4, 3.194, 17.125], [8.104, 7.342, 17.423], [10.214, 9.461, 14.816], [2.37, 2.009, 14.49], [5.523, 7.283, 17.346], [2.708, 2.029, 19.45], [0.524, 8.395, 14.427], [1.307, 2.967, 10.497], [5.816, 10.797, 15.285], [7.637, 3.777, 14.147], [0.752, 7.489, 17.96], [3.314, 2.771, 13.784], [5.314, 10.518, 14.003], [8.302, 9.619, 11.739], [1.841, 2.312, 9.461], [4.127, 7.634, 14.917], [1.145, 8.595, 18.667], [9.708, 2.759, 16.481], [1.663, 1.067, 13.775]]}, "run_times": ["melt and quench of 2 cells with the learned potential PET-MAD, 64 runs (163 atoms): 2,264 to 5,945 s each on 4 vCPUs (AMD EPYC, Intel Xeon).", "r²SCAN relaxation, 128 runs (163 atoms): 100 to 1,123 s each on 16 vCPUs (AMD EPYC, Intel Xeon).", "HSE06 single point, 4 runs (163 atoms): 363 to 443 s each on 16 vCPUs (AMD EPYC)."]}